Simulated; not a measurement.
{"formula": "CaNi2O4", "space_group": "C2/c", "property": "magnetic ordering temperature, exchange couplings and magnons", "method": {"name": "r²SCAN+U (U = 2.4 eV on Ni) fit to collinear orders' energies, with a classical Monte Carlo", "program": "The DFT code and UppASD 6.0.2", "known_error": "On oxides and fluorides with a U it was mostly too low, and came within a quarter of the measured ordering temperature for 7 of 9 in our first test but only 1 of 11 in a second, where it gave 0.1 to 2 times the measured one, and it was far too high for a ferromagnetic iodide."}, "notes": ["The couplings are from the energies of collinear orders, with the relaxed crystal held. 45 runs were made, in cells of up to 28 atoms. The k-meshes have 32 to 64 points.", "The magnons are from linear spin-wave theory without anisotropy.", "The Curie–Weiss temperature is much rougher than an ordering temperature, and can have the wrong sign where couplings compete.", "A coupling's neighbours are the number of such pairs that an atom of its first site has, on average.", "With the same couplings, quantum spins S would have mean-field and Curie–Weiss temperatures (S + 1)/S times as large as these classical ones.", "With a U the couplings and magnons may still be too strong. Classical spins order too low, which can hide that in the temperature.", "An element's sites are numbered as they come in the structure.", "The remaining notes are on the crystal's structure and ground state.", "In our tests on oxides, the gap in r²SCAN with a U missed measured ones by 0.5 eV on average, and was about as often too wide as too narrow.", "r²SCAN+U can choose the wrong magnetic order, or give one to a crystal that really has none."], "caution": "Some of these results are doubtful; see the notes after them.", "structure": {"cell": {"a": 7.713, "b": 8.817, "c": 5.886, "beta": 129.21}, "sites": [["Ca", "4e", 0, 0.3872, 0.25], ["Ni", "4a", 0, 0, 0], ["Ni", "4c", 0.25, 0.25, 0], ["O", "8f", 0.0158, 0.2125, 0.0001], ["O", "8f", 0.2338, 0.0368, 0.9062]], "relaxed_in": "r²SCAN+U (U = 2.4 eV on Ni)", "starting_structure": "a calculated one from the Materials Project"}, "values": {"neel_temperature_K": 16, "mean_field_temperature_K": 24, "curie_weiss_temperature_K": -8.3, "model_keeps_the_order": true, "magnon_bandwidth_meV": 18, "fastest_magnon_speed_km_per_s": 3.7, "slowest_magnon_speed_km_per_s": 2.9, "mean_spins_with_what_they_induce_μB": {"Ni2": 1.0, "Ni1": 1.0}, "chief_couplings": [{"pair": "Ni2–Ni1", "distance_Å": 2.93, "neighbours": 2, "spins": "opposed", "J_meV": -0.44}, {"pair": "Ni2–Ni1", "distance_Å": 3.17, "neighbours": 2, "spins": "parallel", "J_meV": 0.1}, {"pair": "Ni2–Ni1", "distance_Å": 4.94, "neighbours": 2, "spins": "parallel", "J_meV": 0.04}, {"pair": "Ni2–Ni1", "distance_Å": 5.37, "neighbours": 2, "spins": "opposed", "J_meV": -0.08}, {"pair": "Ni2–Ni1", "distance_Å": 5.47, "neighbours": 2, "spins": "opposed", "J_meV": 0.03}, {"pair": "Ni1–Ni1", "distance_Å": 2.94, "neighbours": 2, "spins": "opposed", "J_meV": -2.04}, {"pair": "Ni1–Ni1", "distance_Å": 5.35, "neighbours": 4, "spins": "opposed", "J_meV": 0.08}, {"pair": "Ni1–Ni1", "distance_Å": 5.86, "neighbours": 2, "spins": "parallel", "J_meV": 0.97}, {"pair": "Ni1–Ni1", "distance_Å": 6.34, "neighbours": 2, "spins": "parallel", "J_meV": -0.06}, {"pair": "Ni2–Ni2", "distance_Å": 3.03, "neighbours": 2, "spins": "opposed", "J_meV": -1.08}, {"pair": "Ni2–Ni2", "distance_Å": 5.86, "neighbours": 2, "spins": "parallel", "J_meV": -0.12}, {"pair": "Ni2–Ni2", "distance_Å": 5.89, "neighbours": 2, "spins": "parallel", "J_meV": 0.19}, {"pair": "Ni2–Ni2", "distance_Å": 6.06, "neighbours": 2, "spins": "parallel", "J_meV": 0.21}, {"pair": "Ni2–Ni2", "distance_Å": 6.34, "neighbours": 2, "spins": "parallel", "J_meV": 0.33}]}, "ground_state": {"method": "r²SCAN+U", "program": "dft", "energy_above_hull_meV_per_atom": 83, "magnetic_order": "antiferromagnetic"}, "notes_on_the_results": {"notes": ["They are fitted to E = −Σ J e·e over pairs of unit vectors, so a positive J favours parallel spins. There are 26 couplings, out to 7.0 Å, which take in those of longer bonds. Of the couplings, 12 are too small to tell from none, and taken as none. The fit has no separate term for one bond within that reach, at 6.89 Å, so its coupling is either missing or taken in by others. The fit misses the energies by 0.04 meV per spin, where those energies span 4.9 meV per spin.", "All of one atom's couplings add up to: Ni2 +4.63, Ni1 +6.88 meV. In such a sum each counts as positive where it favours this order. In the model, parallel spins lie 4.0 meV per spin above this order, with the structure held.", "In the model this order is stable against every small turn, so no spiral, canting or other order lies lower.", "The remaining notes are on the crystal's structure and ground state.", "The crystal's relaxation began in space group P-1 with 14 atoms in the primitive cell, and ended within 0.03 Å of the higher symmetry of space group C2/c.", "Another structure of this formula, one from the Materials Project in space group Pnma, lies 74 meV per atom below the crystal."]}, "run_times": {"this_property": ["r²SCAN+U single point, 5 runs (14 atoms, 4×4×4 k-mesh, spin-polarised): 21 to 22 s each on 4 vCPUs (AMD EPYC), summing to 1.8 min.", "r²SCAN+U single point, 40 runs (28 atoms, spin-polarised): from 14 s to 30 s (both of those: 36 k-points) on 16 vCPUs, summing to 13 min.", "UppASD, classical Heisenberg Monte Carlo temperature scan with the model's ground state and spin waves (4 spins and 40 couplings per cell, supercells of some thousands of spins): 26 s on 16 vCPUs (AMD EPYC).", "Together these used 3.6 vCPU-hours."]}}